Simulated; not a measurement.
{"formula": "Ag4GaSn", "space_group": "Imma", "property": "relaxed structure and formation energy", "method": {"name": "r²SCAN", "program": "dft", "known_error": "On alloys and other crystals with few anions or none in our tests, it missed measured formation enthalpies by 0.05 eV per atom and volumes by 1.5% on average. Its competing phases and elements may have used any of our builds. Put on one zero, their energies agreed within 0.13 meV per atom in nine of ten, but about one magnetic run in fifty ended in another state."}, "notes": ["A learned potential took the relaxation's first steps, and DFT finished it. No distortion of lower symmetry was looked for, except any that an order of spins or orbitals brings, so the crystal may be unstable against one.", "The values with spin–orbit coupling rest on a further run, with no atom moved. All the others leave it out.", "The hull is built from a list of measured and predicted phases of these elements, in the same method. Most of those were relaxed by a learned potential and then loosely by DFT, which in a few left the potential's cell as it was.", "In our tests the cohesive energies of 22 transition metals missed by 0.4 eV per atom on average, and a compound carries its elements' errors in proportion.", "The states at the Fermi level are averaged over about 0.1 eV.", "A label such as Ag1 counts that element's sites, in the structure's order.", "The formation energy is relative to fcc Ag, α-Ga and grey Sn.", "Our list of phases has no other structure of this formula, so none was compared.", "r²SCAN puts grey tin, the reference for Sn, about 0.1 eV per atom too far below white tin, the metal (against the real difference in Mehl et al., arXiv:2010.07168). So a metal's formation energy can be about 0.1 eV too high for each Sn atom, as our fit to measured intermetallics also finds, with a wide scatter. That changes its energy above the hull only where elemental Sn is a competing phase."], "values": {"formation_energy_eV_per_atom": 0.052, "energy_above_hull_meV_per_atom": 63, "cohesive_energy_eV_per_atom": 2.88, "band_gap_eV": 0.0, "states_at_fermi_level_per_eV_per_atom": 0.29, "unenhanced_sommerfeld_coefficient_mJ_per_K2_per_mol_of_atoms": 0.68, "density_g_per_cm3": 9.15, "volume_Å3_per_atom": 18.74, "magnetic_order": "none", "formation_energy_with_spin_orbit_eV_per_atom": 0.053, "band_gap_with_spin_orbit_eV": 0.0, "states_at_fermi_level_with_spin_orbit_per_eV_per_atom": 0.29, "dimensions_of_bonding": 3, "is_polar": false, "nearest_neighbours_Å": {"Ag–Ga": 2.68, "Ag–Sn": 2.97}, "neighbours": {"Ag1": "3 Ga (1 at 2.68 and 2 at 2.78 Å), 7 Ag at 2.86 to 3.08 Å and 1 Sn at 2.97 Å", "Ag2": "1 Ga at 2.75 Å, 7 Ag at 2.86 to 3.30 Å and 4 Sn (2 at 2.97, 1 at 2.98 and 1 at 3.41 Å) [anticuboctahedron]", "Ga": "8 Ag (2 at 2.68, 2 at 2.75 and 4 at 2.78 Å)", "Sn": "10 Ag (6 at 2.97, 2 at 2.98 and 2 at 3.41 Å) and 2 Sn at 3.25 Å [anticuboctahedron]"}, "shortest_distances_of_other_pairs_Å": {"Ga–Ga": 3.61}, "lowest_mixture_of_other_formulas": [{"formula": "Ag7Ga2", "space_group": "P-62m", "share_of_atoms": 0.75, "formation_energy_eV_per_atom": -0.014, "structure_is_by_analogy": true}, {"formula": "Sn", "share_of_atoms": 0.167}, {"formula": "Ag", "share_of_atoms": 0.083}], "energy_above_that_mixture_meV_per_atom": 63}, "structure": {"cell": {"a": 4.717, "b": 17.423, "c": 5.474}, "sites": [["Ag", "8h", 0, 0.0801, 0.4171], ["Ag", "8h", 0, 0.1554, 0.9084], ["Ga", "4a", 0, 0, 0], ["Sn", "4e", 0, 0.25, 0.454]], "relaxed_in": "r²SCAN", "before_relaxation": {"source": "a calculated one from the Alexandria database", "space_group": "Imma", "cell": {"a": 4.874, "b": 17.676, "c": 5.346}, "sites": [["Ag", "8h", 0, 0.0802, 0.4277], ["Ag", "8h", 0, 0.1574, 0.9187], ["Ga", "4a", 0, 0, 0], ["Sn", "4e", 0, 0.25, 0.4462]]}}, "notes_on_the_results": {"notes": ["No lower state came from starting with parallel or opposed spins."]}, "run_times": {"relaxation_and_ground_state": ["The learned potential PET-MAD, first guess at the structure, which DFT may not use (12 atoms): 11 s on 4 vCPUs (Intel Xeon).", "r²SCAN single point, 5 runs (12 atoms): from 10 s (240 k-points, light settings) to 25 s (392 k-points) on 4 vCPUs (AMD EPYC), summing to 69 s.", "r²SCAN single point, 8 runs (spin-polarised, light settings): from 8 s (12 atoms, 200 k-points) to 74 s (24 atoms, 120 k-points) on 16 vCPUs, summing to 3.3 min.", "r²SCAN relaxation, 2 runs (12 atoms, 6 steps): 13 s (240 k-points) and 20 s (392 k-points) on 16 vCPUs (AMD EPYC).", "r²SCAN single point with band energies (12 atoms, 240 k-points, bands at 184 k-points): 16 s on 16 vCPUs (AMD EPYC).", "r²SCAN single point with density of states (12 atoms, 128 k-points, 1,024-point k-mesh for the density of states): 39 s on 16 vCPUs (Intel Xeon).", "r²SCAN+SOC single point with density of states (12 atoms, 128 k-points, 1,024-point k-mesh for the density of states): 54 s on 16 vCPUs (AMD EPYC).", "Together these used 96 vCPU-minutes."]}}